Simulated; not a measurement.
{"formula": "Ag2Cd(CO3)2", "space_group": "R-3", "property": "refractive index and optical absorption", "method": {"name": "r²SCAN by independent particles, moved to HSE06's gap, without excitons, local fields, phonons or spin–orbit coupling", "program": "dft", "known_error": "In our tests on 54 crystals with direct gaps over 1.2 eV, it missed the refractive index measured below the gap by 3% on average, while Abbe numbers were about a quarter too high, and absorption near the edge was often only half the measured."}, "notes": ["Local fields, which are strong in a molecule or a molecular ion, would lower the index most along its bonds, and can halve the birefringence, though they hardly changed a carbonate's.", "The onsets share the error of HSE06's gap. In our tests on 80 compounds of Cu or Ag, HSE06 missed the measured gap by 0.35 eV on average, and was usually too narrow.", "The remaining notes are on the crystal's structure and ground state.", "r²SCAN puts Cu's and Ag's filled d levels too high, so such a compound's gap is typically 0.8 to 1.5 eV too narrow, and can close."], "structure": {"cell": {"a": 5.118, "c": 17.709}, "sites": [["Ag", "6c", 0, 0, 0.1933], ["Cd", "3a", 0, 0, 0], ["C", "6c", 0, 0, 0.4108], ["O", "18f", 0.0441, 0.2707, 0.5882]], "relaxed_in": "r²SCAN", "starting_structure": "a calculated one, made by putting other elements into a structure from the Materials Project or the Crystallography Open Database and relaxing it with the learned potential PET-OMat"}, "values": {"refractive_index_at_long_wavelengths": 1.82, "electronic_permittivity": 3.32, "refractive_index_at_589_nm": 1.85, "refractive_index_at_589_nm_by_polarisation": {"across c": 1.92, "along c": 1.71}, "birefringence_at_long_wavelengths": 0.188, "birefringence_at_589_nm": 0.203, "abbe_number": 39, "onset_of_direct_absorption_at_1_per_μm_eV": 4.3, "onset_above_band_gap_eV": 1.24, "onset_of_direct_absorption_at_10_per_μm_eV": 5.76, "direct_absorption_at_589_nm_per_μm": 0, "efficiency_of_an_ideal_solar_cell_0.5_μm_thick_by_direct_absorption_percent": 0.2}, "ground_state": {"method": "r²SCAN", "program": "dft", "energy_above_hull_meV_per_atom": 37, "magnetic_order": "none"}, "notes_on_the_results": {"notes": ["Every transition is moved up by 1.39 eV, which makes the least direct gap 3.62 eV, as in HSE06. The band gap in HSE06 is 3.07 eV, and without phonons nothing is absorbed between the two.", "The transition across r²SCAN's least direct gap, at Γ, is weak: its Kane energy 2|p|²/m is 0.08 eV, as a mean over polarisations (0.12 across c and 0.00 along c). That is summed over the 2 transitions within about 0.03 eV of the lowest. The first transition at that point whose mean Kane energy is 1 eV or more lies 2.25 eV higher.", "Direct absorption that is under 1 per μm, but can still matter in a thick piece, begins at the least direct gap of 3.62 eV.", "Some polarisation reaches 1 per μm at 3.89 eV, and at 5.14 eV all of them do, a spread of 1.25 eV. By axis, it is first reached at 3.89 eV across c and 5.14 eV along c. In between, the strongest absorption falls back to 1.1 per μm, at 4.04 eV.", "Up to 11 eV, the mean ε₂, smoothed by 0.1 eV, has a peak of 3.3 at 9.4 eV.", "Sunlight (AM1.5G) offers 1.5 mA/cm² above the band gap of 3.07 eV, of which a film 500 nm thick on a mirror, with no reflection at its front, absorbs 0.1 by direct transitions. With only the radiative loss of a perfect absorber with that gap, a film's efficiency would be 0.2%. With so indirect a gap a real film also absorbs with a phonon's help, as silicon does, and could be far more efficient."]}, "run_times": {"this_property": ["HSE06 single point with band energies (11 atoms, 81 k-points, bands at 3 k-points): 25 s on 16 vCPUs (AMD EPYC).", "r²SCAN single point with independent-particle optics (11 atoms, 196 k-points, 82 bands, k·p interpolation between the k-points): 44 s on 4 vCPUs (Intel Xeon).", "r²SCAN single point with independent-particle optics (11 atoms, 196 k-points, 1 k-point for the optics, 16 empty bands): 16 s on 4 vCPUs (Intel Xeon).", "Together these used 11 vCPU-minutes."]}}